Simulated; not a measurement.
{"formula": "Y3Zr", "space_group": "P-6m2", "property": "Bader charges", "method": {"name": "r²SCAN, with Bader's analysis of the density", "program": "our DFT code", "known_error": "In our tests on over 100 crystals, our DFT code's and VASP's mean charges of an element differed by 0.01 e in the median, and by about 0.3 e at most, in perchlorates, where our DFT code's match a calculation with all the electrons."}, "notes": ["Sites are numbered by element in the order of the structure's list, and are given only where an element's atoms differ by 0.05 e or more.", "A Bader charge is not an oxidation state: in a salt it's usually smaller, and in an alloy it also counts how the atoms share the space.", "Our own script averages the atoms' charges, and gives any maximum of the density on a bond between two like atoms of a non-metal or metalloid to those atoms.", "Electrons between the atoms, as in an electride, count as an atom's unless the density has a maximum there.", "The remaining notes are on the crystal's structure and ground state.", "r²SCAN can give a metal moments that are too large, or that the real one lacks, and can choose the wrong order."], "structure": {"cell": {"a": 3.55, "c": 11.203}, "sites": [["Y", "1a", 0, 0, 0], ["Y", "2h", "1/3", "2/3", 0.2667], ["Zr", "1b", 0, 0, 0.5]], "relaxed_in": "r²SCAN", "starting_structure": "a calculated one from the Alexandria database"}, "values": {"mean_charges_e": {"Y": 0.38, "Zr": -1.09}, "charges_of_unlike_sites_e": {"Y1": -0.28, "Y2": 0.71}, "mean_basin_volumes_Å3": {"Y": 28.3, "Zr": 37.0}, "electrons_outside_the_atoms_per_formula_unit": 0.05}, "ground_state": {"method": "r²SCAN", "program": "our DFT code", "energy_above_hull_meV_per_atom": 78, "magnetic_order": "antiferromagnetic"}, "notes_on_the_results": {"notes": ["The density has maxima away from the nuclei, whose 0.05 electrons per formula unit belong to no atom."]}, "run_times": {"this_property": ["Our DFT code, r²SCAN single point with Bader charges (8 atoms, 1,083 k-points, spin-polarised): 59 s on 16 vCPUs (AMD EPYC)."]}}